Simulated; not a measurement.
{"formula": "Hg3ZrSe2Cl6", "space_group": "P-3m1", "property": "electric field gradients and quadrupole couplings", "method": {"name": "r²SCAN+rVV10", "program": "dft", "known_error": "These runs use's own PAW data, which differ from the ground state's."}, "notes": ["The gradients are for atoms at rest. Vzz is the tensor's principal value of largest size. A coupling is the size of eQVzz/h, for the isotope's tabulated quadrupole moment Q (Stone, IAEA, INDC(NDS)-0833, 2021).", "Spin–orbit coupling is left out, which can move the gradients at and beside Hg. In our tests it moved some heavy elements' by next to nothing, and Bi's in Bi₂Se₃ by over half.", "We haven't compared a gradient at Hg with measurement, so the known error doesn't cover it.", "The remaining notes are on the crystal's structure and ground state.", "The gap of a halide in r²SCAN+rVV10 is typically 25 to 35% too narrow, by our tests."], "values": {"sites": {"Hg": {"Vzz_1e21_V_per_m2": -55.3, "asymmetry": 0.09, "Vzz_axis": "towards a neighbouring Se", "isotope": "201Hg", "quadrupole_coupling_size_MHz": 518, "highest_NQR_line_MHz": 259}, "Zr": {"Vzz_1e21_V_per_m2": 0.92, "asymmetry": 0.0, "isotope": "91Zr", "quadrupole_coupling_size_MHz": 3.9, "highest_NQR_line_MHz": 1.17}, "Se": {"Vzz_1e21_V_per_m2": -11.1, "asymmetry": 0.0}, "Cl": {"Vzz_1e21_V_per_m2": 6.59, "asymmetry": 0.38, "isotope": "35Cl", "quadrupole_coupling_size_MHz": 13.0, "highest_NQR_line_MHz": 6.66}}}, "structure": {"cell": {"a": 7.59, "c": 6.862}, "sites": [["Hg", "3e", 0.5, 0, 0], ["Zr", "1b", 0, 0, 0.5], ["Se", "2d", "1/3", "2/3", 0.1825], ["Cl", "6i", 0.1553, 0.8447, 0.703]], "relaxed_in": "r²SCAN+rVV10", "starting_structure": "a calculated one from the Alexandria database"}, "ground_state": {"method": "r²SCAN+rVV10", "program": "dft", "energy_above_hull_meV_per_atom": 11, "magnetic_order": "none"}, "notes_on_the_results": {"notes": ["Among the atoms of Hg, Vzz lies along 3 different directions.", "The remaining notes are on the crystal's structure and ground state.", "The crystal lies 11 meV per atom above another structure of this formula, a measured one (COD 1534933) in space group P2_1/c."]}, "run_times": {"this_property": ["r²SCAN+rVV10 single point with electric field gradients (12 atoms, 150 k-points): 20 s on 4 vCPUs (Intel Xeon)."]}}